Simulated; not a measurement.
{"formula": "SbO2", "space_group": "C2/c", "property": "band gap", "method": {"name": "HSE06, without phonons or spin–orbit coupling, but for the values that name the coupling", "program": "dft", "known_error": "In our tests on 31 oxides and halides of Zn, Cd, Ga, In, Ge, Sn or Sb, HSE06's gap was nearly always narrower than the measured one, by 0.55 eV on average."}, "notes": ["HSE06's band edges were sought on its k-mesh, at points where the ground state's bands lie at or near their edges, and where its own levels pointed to a narrower gap. So a place that symmetry doesn't fix is usually taken from those bands, and is only rough.", "The change that spin–orbit coupling makes to the gap is from HSE06 made self-consistent with it.", "Coordinates of k are in the reciprocal axes of the conventional cell."], "values": {"band_gap_eV": 3.51, "gap_type": "indirect", "valence_top_at": "near k = (0.22, 0.02, 0.11)", "conduction_bottom_at": "near k = (0.63, 0, 0.03)", "least_direct_gap_eV": 3.57, "least_direct_gap_at": "near k = (0.36, 0, 0.08)", "band_gap_with_spin_orbit_eV": 3.5, "least_direct_gap_with_spin_orbit_eV": 3.57}, "measured": ["Measured on SbO2 (Pna21): band gap 3.26 eV (powder, UV-vis absorption at room temperature).", "Measured on Sb2O4 (phase not stated): optical gap 2.95 eV (UV spectroscopy)."], "structure": {"cell": {"a": 12.126, "b": 4.864, "c": 5.406, "beta": 104.22}, "sites": [["Sb", "4c", 0.25, 0.25, 0], ["Sb", "4e", 0, 0.2124, 0.25], ["O", "8f", 0.0938, 0.0876, 0.9657], ["O", "8f", 0.1924, 0.4484, 0.6761]], "relaxed_in": "r²SCAN", "starting_structure": "a measured one from the Crystallography Open Database"}, "ground_state": {"method": "r²SCAN", "program": "dft", "energy_above_hull_meV_per_atom": 0, "band_gap_eV": 2.82, "band_gap_with_spin_orbit_eV": 2.81, "magnetic_order": "none"}, "notes_on_the_results": {"notes": ["At their nearest, the two edges' k-points lie 0.22 Å⁻¹ apart."]}, "run_times": {"this_property": ["HSE06 single point with band energies, 2 runs (12 atoms, bands at 3 k-points): 21 s (30 k-points) and 70 s (60 k-points) on 16 vCPUs (AMD EPYC).", "HSE06+SOC single point with band energies (12 atoms, 30 k-points, bands at 3 k-points): 6.0 min on 16 vCPUs (AMD EPYC).", "Together these used 2.0 vCPU-hours."]}}